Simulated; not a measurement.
{"formula": "BaB2O4", "space_group": "R-3c", "property": "band gap", "method": {"name": "HSE06, without phonons or spin–orbit coupling, but for the values that name the coupling", "program": "dft"}, "notes": ["HSE06's band edges were sought on its k-mesh, at points where the ground state's bands lie at or near their edges, and where its own levels pointed to a narrower gap. So a place that symmetry doesn't fix is usually taken from those bands, and is only rough.", "Coordinates of k are in the reciprocal axes of the conventional cell."], "structure": {"cell": {"a": 7.247, "c": 39.43}, "sites": [["Ba", "6a", 0, 0, 0.25], ["Ba", "12c", 0, 0, 0.1506], ["B", "36f", 0.0346, 0.2115, 0.4621], ["O", "36f", 0.0099, 0.2705, 0.7974], ["O", "36f", 0.0332, 0.205, 0.5388]], "relaxed_in": "r²SCAN", "starting_structure": "a measured one from the Crystallography Open Database"}, "values": {"band_gap_eV": 6.19, "gap_type": "indirect", "valence_top_at": "near k = (0.32, 0.33, 0.77)", "conduction_bottom_at": "Γ", "least_direct_gap_eV": 6.28, "least_direct_gap_at": "Γ", "band_gap_with_spin_orbit_eV": 6.19}, "measured": ["Measured on Ba3(B3O6)2 (β, R3c): band gap 6.24 eV (single crystal, 298 K, indirect, optical absorption edge).", "Measured on BaB2O4 (β, R3c): band gap 6.2 eV (single crystal, 298 K, direct)."], "ground_state": {"method": "r²SCAN", "program": "dft", "energy_above_hull_meV_per_atom": 0, "band_gap_eV": 5.07, "magnetic_order": "none"}, "notes_on_the_results": {"notes": ["Spin–orbit coupling doesn't change the gap in r²SCAN on this structure, and so is taken not to change HSE06's."], "on_the_method": {"known_error": "In our tests on 19 crystals other than halides to which it gave over 6 eV, HSE06 missed the measured gap, mostly an edge of absorption, by 0.65 eV on average, and was usually too narrow."}}, "run_times": {"this_property": ["HSE06 single point with band energies (42 atoms, 16 k-points, bands at 1 k-point): 79 s on 16 vCPUs (AMD EPYC).", "r²SCAN+SOC single point with band energies (42 atoms, 25 k-points, with a search for the band edges): 27 min on 16 vCPUs (Intel Xeon).", "Together these used 7.7 vCPU-hours.", "Of these, the runs added for a study of the band edges with spin–orbit coupling used 7.3 vCPU-hours."]}}